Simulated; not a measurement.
{"formula": "K3PmHo2S6", "space_group": "C2/m", "property": "relaxed structure and formation energy", "method": {"name": "r²SCAN+rVV10", "program": "our DFT code"}, "notes": ["A learned potential took the relaxation's first steps, and DFT finished it. No distortion of lower symmetry was looked for, except any that an order of spins or orbitals brings, so the crystal may be unstable against one.", "The hull is built from a list of measured and predicted phases of these elements, in the same method. Most of those were relaxed by a learned potential and then loosely by DFT, which in a few left the potential's cell as it was.", "The density takes Pm's mass number as 145.", "A label such as K1 counts that element's sites, in the structure's order.", "The formation energy is relative to bcc K, double hcp Pm, hcp Ho (taken without spin, though weak 5d moments would lower that metal by about 20 meV per atom in r²SCAN with 4f frozen) and orthorhombic S₈.", "Our list of phases has no other structure of this formula, so none was compared.", "Pm and Ho are calculated as trivalent, with their 4f electrons held in the core, so those moments and levels are left out. Their PAW files are pslibrary's, regenerated with an added f projector that was set by agreement with VASP.", "Holding 4f in the core leaves false steps in formation energy from one lanthanide to the next. The energy above the hull mostly cancels these steps. A frozen 4f shell overstates the lanthanides' contraction. In our r²SCAN tests against measured cells, insulators' volumes were typically 2% too large with Pr or Nd and 1 to 2% too small with Dy to Tm, against 0.5% too large with Y, La or Lu.", "Promethium has no stable isotope, so this crystal is radioactive.", "The gap in r²SCAN+rVV10 is usually too narrow, but the 4f levels that are left out, above all Pr's and Tb's, can really lie inside a wide gap, and make the real one narrower still."], "values": {"formation_energy_eV_per_atom": -2.19, "energy_above_hull_meV_per_atom": 3, "band_gap_eV": 2.6, "gap_is_direct": false, "least_direct_gap_eV": 2.98, "density_g_per_cm3": 4.22, "volume_Å3_per_atom": 25.75, "magnetic_order_without_4f_moments": "none", "dimensions_of_bonding": 3, "is_polar": false, "nearest_neighbours_Å": {"Ho–S": 2.75, "Pm–S": 2.82, "K–S": 3.13}, "neighbours": {"K1": "6 S (2 at 3.13 and 4 at 3.19 Å) [KS₆ octahedron, angles 78 to 102°]", "K2": "6 S (2 at 3.14, 2 at 3.18 and 2 at 3.19 Å) [KS₆ octahedron, angles 78 to 102°]", "Pm": "6 S at 2.82 Å [PmS₆ octahedron, angles 85 to 95°]", "Ho": "6 S at 2.75 Å [HoS₆ octahedron, angles 85 to 93°]", "S1": "2 Ho at 2.75 Å, 1 Pm at 2.82 Å and 3 K (1 at 3.13 and 2 at 3.18 Å)", "S2": "2 Ho at 2.75 Å, 1 Pm at 2.82 Å and 3 K (1 at 3.14 and 2 at 3.19 Å)"}, "lowest_mixture_of_other_formulas": [{"formula": "KHoS2", "space_group": "R-3m", "share_of_atoms": 0.667, "formation_energy_eV_per_atom": -2.208, "structure_is_from": "the Materials Project"}, {"formula": "KPmS2", "space_group": "R-3m", "share_of_atoms": 0.333, "formation_energy_eV_per_atom": -2.164, "structure_is_by_analogy": true}], "energy_above_that_mixture_meV_per_atom": 3}, "structure": {"cell": {"a": 7.004, "b": 12.134, "c": 7.637, "beta": 107.82}, "sites": [["K", "2a", 0, 0, 0], ["K", "4g", 0, 0.3347, 0], ["Pm", "2d", 0, 0.5, 0.5], ["Ho", "4h", 0, 0.1669, 0.5], ["S", "4i", 0.2267, 0, 0.705], ["S", "8j", 0.2393, 0.3292, 0.7053]], "relaxed_in": "r²SCAN+rVV10", "before_relaxation": {"source": "a calculated one from the Alexandria database", "space_group": "C2/m", "cell": {"a": 7.063, "b": 12.234, "c": 7.743, "beta": 107.71}, "sites": [["K", "2a", 0, 0, 0], ["K", "4g", 0, 0.3343, 0], ["Pm", "2d", 0, 0.5, 0.5], ["Ho", "4h", 0, 0.1668, 0.5], ["S", "4i", 0.2265, 0, 0.7025], ["S", "8j", 0.238, 0.3295, 0.7026]]}}, "notes_on_the_results": {"notes": ["Through its 6 S, Pm shares edges with 6 Ho. Through its 6 S, Ho shares edges with 3 Pm and 3 Ho. That count leaves out K.", "No moments survive from a start with parallel spins.", "The band gap is indirect, from Γ to the zone-boundary point k = (0, 1, 0). The least direct gap lies at a point near k = (0, 0.89, 0). Here k is in the reciprocal axes of the conventional cell."], "on_the_method": {"known_error": "On compounds with a large volume per atom in our tests, it missed measured formation enthalpies by 0.06 eV per atom and volumes by 1.7% on average. Its competing phases and elements may have used any of our builds. Put on one zero, their energies agreed within 0.13 meV per atom in nine of ten, but about one magnetic run in fifty ended in another state."}}, "run_times": {"relaxation_and_ground_state": ["The learned potential PET-OMat, first guess at the structure, which DFT may not use (12 atoms): 10 s on 4 vCPUs (AMD EPYC).", "Our DFT code, r²SCAN+rVV10 single point (12 atoms, 32 k-points, spin-polarised): 26 s on 4 vCPUs (Intel Xeon).", "Our DFT code, r²SCAN+rVV10 single point (12 atoms, 135 k-points): 9 s on 16 vCPUs (Intel Xeon).", "Our DFT code, r²SCAN+rVV10 relaxation (12 atoms, 32 k-points, 5 steps): 14 s on 16 vCPUs (Intel Xeon).", "Our DFT code, r²SCAN+rVV10 single point with band energies (12 atoms, 40 k-points, bands at 77 k-points): 13 s on 16 vCPUs (Intel Xeon).", "Our DFT code, r²SCAN+rVV10 single point with band energies, 2 runs (12 atoms, 40 k-points): 15 s (bands at 18 k-points) and 16 s (bands at 10 k-points) on 4 vCPUs (Intel Xeon).", "Together these used 14 vCPU-minutes."]}}